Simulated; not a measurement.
{"material": "amorphous SiO₂/largely crystalline HfO₂ with an oxide layer of 75% Po and 25% La", "family": "dipole layers between amorphous silica and largely crystalline hafnia", "design": {"dopant": "La", "codopant": "Po", "share": 75}, "added_cations_1e14_per_cm2": {"La": 1.81, "Po": 5.44}, "method": "Learned potentials made this structure. NEP89 quenched the two films, and PET-MAD relaxed them, and then, with every mass set to 25 u, melted the middle of the stack at 5000 K, held it at 3200 K for 4.5 ps, cooled it to 1400 K in 9 ps and then to 100 K, and relaxed it. r²SCAN at 500 eV (PAW, Γ point, dipole correction) then relaxed it for up to 12 steps, towards 0.12 eV/Å. Atoms tagged 0 stayed where the potentials put them, and those tagged 2 moved as one body. The undoped stacks' and crystalline oxides' values were calculated beforehand in the DFT code, with the same PAW files. A threshold shift is the vacuum step of a blank, which is the same stack with a layer of HfO₂, less this stack's.", "check_against_measurements": "This method missed its check: for six elements, differences between mean shifts were 0.32 V off, where 0.25 was allowed and predicting no change gives 0.44. That supports a large change's direction, and not its size. The other quantities are unchecked. No measured shift was compared for Po.", "limits": "There is no silicon channel, gate metal or fixed charge, and the layer was put at the interface by hand. The potentials have no explicit long-range electrostatics. PET-MAD's energies favour large dipoles more than r²SCAN's do, so it probably exaggerates differences between layers. The slab's free faces can set its gap. The melt's height is fixed by an assumed volume for each oxide, which the added thickness mostly repeats.", "note": "This is one small glass. Its step scatters from glass to glass by 0.6 to 1.2 V, depending on the layer, so only the mean of many is a prediction. A state's shares are as the DFT code divides it among the atoms, and another division would give other shares.", "zero_of_the_shifts": "The blank only adds HfO₂ to HfO₂, which should shift nothing, yet its vacuum step lies 0.26 ± 0.05 V from that of the stack with no layer, for an unknown cause. So the zero of these shifts is unsure by about that much, and those from the blank were mostly more negative than the measured ones.", "threshold_shift_of_all_cells_V": {"mean": -0.697, "standard_error": 0.066, "cells": 127, "mean_from_the_stack_with_no_layer": -0.438}, "r2SCAN": {"vacuum_step_hafnia_less_silica_eV": -1.321, "slab_gap_eV": 2.75, "highest_filled_state_shares": {"Si": 0.0, "O": 0.94, "Hf": 0.06, "Po": 0.0, "La": 0.0}, "lowest_empty_state_shares": {"Si": 0.01, "O": 0.45, "Hf": 0.03, "Po": 0.5, "La": 0.01}, "threshold_shift_V": 0.161, "largest_force_left_eV_per_angstrom": 0.665, "dopants": {"La": {"effective_coordination_number": 5.02, "oxygen_bond_angstrom": 2.414, "share_of_its_oxygens_on_Si": 0.0, "share_of_its_oxygens_on_Hf": 0.9}, "Po": {"effective_coordination_number": 3.9, "oxygen_bond_angstrom": 2.101, "share_of_its_oxygens_on_Si": 0.42, "share_of_its_oxygens_on_Hf": 0.54}}, "Si_O_Si_bridges": 42, "oxygens_on_one_Si": 12, "O_O_bonds": 0}, "structure_from_the_learned_potentials": {"cell_angstrom": [10.5, 10.5, 30.0], "elements": "Si Si O O Si O Si O Si Si O O O O O O Si O O Si O O Si O O O O O Si O O O O Si O O Si Si O O Si O Si Si O O Si Si O O O O O O Si O O O O O O O Si O O Si O Si Si O O Si O O O O O O Hf O Hf O O O Hf O O O O O O O Hf O O Hf O O O Hf O Hf Hf Hf Hf O Hf O Hf Hf O Hf O O O O O Hf O O Hf Hf O O Hf Hf O O O O O O O O O Hf Hf O O O Hf O Hf Hf O Po O O Po O Po O O O Po O Po O O Po La La O O O O O", "tags": "01010000111000011101111001001111111001100001110001010110001110011110111022211112211121111122122211112122122121122121211221212111121112221121111211111111111111111111111", "positions_angstrom": [[4.026, 0.804, 6.083], [6.249, 2.873, 14.825], [7.85, 9.579, 5.236], [7.804, 6.277, 10.048], [6.425, 9.243, 5.994], [7.815, 1.216, 8.45], [9.622, 6.257, 5.912], [5.628, 2.714, 8.73], [6.448, 9.15, 10.227], [1.391, 1.795, 11.029], [3.129, 6.04, 11.5], [0.784, 2.546, 5.392], [5.471, 4.987, 5.443], [0.204, 5.222, 5.211], [9.85, 6.064, 7.53], [5.817, 7.846, 9.447], [6.526, 1.559, 9.443], [2.204, 9.753, 9.378], [6.724, 6.075, 7.504], [6.492, 6.4, 9.091], [10.082, 4.342, 9.394], [3.534, 3.69, 10.103], [10.086, 4.228, 10.986], [9.876, 7.841, 5.565], [8.093, 5.905, 5.402], [5.787, 0.113, 9.784], [2.8, 4.302, 5.331], [1.184, 4.244, 7.404], [7.816, 5.831, 11.635], [1.076, 0.256, 11.456], [1.495, 6.216, 9.25], [1.862, 1.791, 9.465], [6.638, 3.012, 13.264], [4.68, 4.001, 9.017], [5.506, 5.236, 9.608], [3.598, 0.368, 7.616], [8.024, 10.09, 8.36], [1.678, 6.431, 10.865], [6.402, 8.889, 11.8], [4.524, 2.376, 5.926], [1.084, 0.961, 5.695], [5.212, 10.276, 5.61], [9.383, 9.387, 5.806], [6.766, 1.646, 12.38], [2.431, 5.374, 16.497], [2.45, 2.414, 12.1], [1.238, 4.073, 5.792], [2.177, 0.593, 8.405], [4.113, 4.438, 7.584], [6.693, 7.432, 14.558], [6.049, 7.687, 5.596], [5.209, 1.074, 12.435], [2.629, 0.649, 5.214], [8.028, 9.367, 9.794], [4.216, 10.471, 13.077], [6.734, 9.429, 7.596], [9.28, 9.691, 7.412], [1.032, 0.646, 7.282], [9.455, 8.709, 14.974], [0.597, 5.397, 11.52], [3.391, 9.676, 11.895], [10.432, 10.447, 5.113], [4.257, 4.004, 6.026], [4.608, 2.903, 14.872], [8.658, 4.418, 11.681], [2.032, 9.516, 10.978], [1.461, 8.01, 11.225], [0.467, 5.274, 8.424], [3.516, 1.774, 15.283], [8.597, 6.858, 12.58], [0.068, 2.707, 11.334], [6.55, 6.152, 5.909], [5.278, 9.895, 24.075], [7.744, 8.476, 22.732], [2.729, 10.019, 24.188], [10.425, 8.478, 22.169], [5.003, 9.418, 14.028], [10.46, 1.373, 22.134], [5.235, 7.735, 16.291], [10.252, 10.047, 24.231], [9.58, 1.472, 23.878], [3.778, 1.001, 16.648], [0.462, 6.718, 20.55], [3.764, 10.411, 19.515], [9.347, 4.81, 23.745], [9.343, 2.912, 19.822], [8.697, 0.069, 16.776], [1.151, 5.098, 18.538], [6.377, 1.251, 18.417], [0.029, 4.795, 22.138], [2.84, 6.676, 24.116], [7.768, 4.624, 22.561], [0.3, 1.425, 19.867], [0.344, 3.135, 24.025], [8.213, 6.502, 24.206], [6.5, 10.08, 22.505], [0.864, 8.484, 18.345], [0.116, 5.915, 14.411], [5.185, 4.965, 22.043], [4.325, 8.575, 19.838], [5.308, 1.42, 22.269], [2.131, 7.024, 17.859], [3.983, 8.359, 23.626], [1.673, 3.131, 22.499], [7.251, 6.649, 18.894], [2.496, 8.386, 22.212], [1.385, 10.082, 22.582], [8.888, 5.382, 18.91], [4.035, 1.172, 23.879], [10.412, 4.751, 20.066], [1.117, 10.133, 20.544], [9.405, 8.151, 23.783], [0.153, 6.562, 24.087], [5.038, 8.586, 21.832], [2.574, 4.924, 22.271], [4.76, 2.641, 20.204], [5.561, 1.863, 24.887], [7.51, 9.951, 18.491], [10.327, 3.614, 16.208], [8.431, 3.082, 24.587], [6.709, 6.451, 22.688], [1.764, 3.549, 17.425], [7.819, 0.992, 23.157], [1.344, 3.176, 20.466], [4.103, 5.06, 23.78], [8.91, 6.901, 14.537], [6.454, 4.491, 19.254], [6.082, 8.485, 19.002], [8.535, 6.033, 16.401], [3.259, 3.136, 23.949], [0.092, 1.089, 14.61], [8.614, 8.179, 18.899], [6.307, 5.674, 12.215], [5.332, 6.888, 24.062], [2.513, 1.268, 22.357], [1.466, 6.586, 22.518], [4.402, 1.433, 18.505], [6.708, 1.505, 15.525], [5.791, 4.415, 24.567], [5.902, 6.339, 17.432], [2.063, 6.259, 14.809], [3.194, 6.942, 19.665], [10.293, 8.625, 19.966], [6.62, 2.929, 23.647], [3.184, 0.73, 14.097], [5.351, 7.478, 12.985], [2.131, 2.657, 15.526], [2.355, 4.553, 13.622], [0.474, 2.973, 14.222], [9.376, 0.063, 19.34], [8.413, 4.167, 17.03], [1.124, 1.721, 18.079], [4.03, 6.938, 14.77], [6.858, 6.696, 20.773], [7.596, 10.172, 15.013], [7.876, 0.699, 12.997], [3.743, 4.094, 12.161], [6.913, 4.142, 15.557], [7.035, 10.453, 20.579], [4.529, 4.608, 19.865], [7.144, 2.266, 20.379], [0.468, 9.934, 16.337], [1.565, 7.827, 15.964], [6.483, 9.302, 16.681], [3.743, 8.207, 17.538], [3.61, 3.363, 18.101], [7.033, 2.135, 10.859]]}, "structure_after_r2SCAN": {"cell_angstrom": [10.5, 10.5, 30.0], "elements": "Si Si O O Si O Si O Si Si O O O O O O Si O O Si O O Si O O O O O Si O O O O Si O O Si Si O O Si O Si Si O O Si Si O O O O O O Si O O O O O O O Si O O Si O Si Si O O Si O O O O O O Hf O Hf O O O Hf O O O O O O O Hf O O Hf O O O Hf O Hf Hf Hf Hf O Hf O Hf Hf O Hf O O O O O Hf O O Hf Hf O O Hf Hf O O O O O O O O O Hf Hf O O O Hf O Hf Hf O Po O O Po O Po O O O Po O Po O O Po La La O O O O O", "tags": "01010000111000011101111001001111111001100001110001010110001110011110111022211112211121111122122211112122122121122121211221212111121112221121111211111111111111111111111", "positions_angstrom": [[4.026, 0.804, 6.083], [6.334, 2.949, 14.928], [7.85, 9.579, 5.236], [7.793, 6.298, 10.001], [6.425, 9.243, 5.994], [7.815, 1.216, 8.45], [9.622, 6.257, 5.912], [5.628, 2.714, 8.73], [6.417, 9.154, 10.193], [1.336, 1.827, 11.034], [3.093, 6.058, 11.54], [0.784, 2.546, 5.392], [5.471, 4.987, 5.443], [0.204, 5.222, 5.211], [9.85, 6.064, 7.53], [5.782, 7.849, 9.428], [6.521, 1.562, 9.443], [2.205, 9.769, 9.406], [6.724, 6.075, 7.504], [6.461, 6.403, 9.076], [10.06, 4.35, 9.389], [3.543, 3.686, 10.128], [10.049, 4.217, 10.979], [9.876, 7.841, 5.565], [8.093, 5.905, 5.402], [5.767, 0.121, 9.763], [2.8, 4.302, 5.331], [1.184, 4.244, 7.404], [7.819, 5.906, 11.591], [1.038, 0.284, 11.48], [1.474, 6.206, 9.286], [1.852, 1.787, 9.483], [6.486, 2.996, 13.318], [4.666, 3.996, 9.027], [5.493, 5.238, 9.62], [3.598, 0.368, 7.616], [8.024, 10.09, 8.36], [1.635, 6.431, 10.905], [6.355, 8.92, 11.766], [4.524, 2.376, 5.926], [1.084, 0.961, 5.695], [5.212, 10.276, 5.61], [9.383, 9.387, 5.806], [6.611, 1.65, 12.391], [2.237, 5.381, 16.749], [2.327, 2.533, 12.139], [1.238, 4.073, 5.792], [2.177, 0.593, 8.405], [4.113, 4.438, 7.584], [6.873, 7.692, 14.563], [6.049, 7.687, 5.596], [5.03, 1.165, 12.348], [2.629, 0.649, 5.214], [8.005, 9.36, 9.79], [4.124, 10.558, 13.105], [6.734, 9.429, 7.596], [9.28, 9.691, 7.412], [1.032, 0.646, 7.282], [9.497, 9.138, 14.746], [0.615, 5.321, 11.545], [3.289, 9.684, 11.994], [10.432, 10.447, 5.113], [4.257, 4.004, 6.026], [4.742, 2.711, 15.254], [8.631, 4.48, 11.685], [1.978, 9.531, 11.001], [1.405, 8.021, 11.21], [0.467, 5.274, 8.424], [3.491, 1.723, 15.509], [8.655, 6.981, 12.428], [-0.027, 2.682, 11.305], [6.55, 6.152, 5.909], [4.586, 10.043, 24.48], [7.051, 8.624, 23.138], [2.036, 10.167, 24.593], [9.763, 8.535, 22.541], [5.027, 9.579, 14.011], [9.76, 1.532, 22.529], [5.381, 7.692, 16.531], [9.559, 10.194, 24.636], [8.887, 1.62, 24.283], [3.59, 0.874, 16.86], [0.177, 6.824, 20.87], [3.534, 10.187, 19.66], [8.654, 4.957, 24.15], [8.923, 3.094, 20.115], [8.64, -0.268, 17.096], [0.882, 5.124, 18.824], [6.11, 1.127, 18.605], [-0.674, 4.97, 22.465], [2.147, 6.824, 24.521], [7.075, 4.772, 22.966], [-0.18, 1.576, 20.122], [-0.349, 3.283, 24.43], [7.52, 6.65, 24.611], [5.807, 10.228, 22.91], [0.664, 8.531, 18.679], [0.578, 6.66, 14.038], [4.525, 5.074, 22.426], [4.409, 8.532, 20.302], [4.615, 1.568, 22.674], [1.971, 7.029, 18.117], [3.29, 8.506, 24.032], [0.98, 3.279, 22.904], [6.907, 6.648, 19.416], [1.803, 8.533, 22.617], [0.692, 10.23, 22.987], [8.578, 5.556, 19.216], [3.342, 1.32, 24.284], [10.059, 4.868, 20.349], [0.55, 10.318, 20.924], [8.712, 8.299, 24.188], [-0.54, 6.71, 24.492], [4.368, 8.712, 22.334], [1.881, 5.071, 22.677], [4.644, 2.589, 20.375], [4.868, 2.01, 25.292], [7.255, 9.899, 18.552], [10.282, 3.777, 16.161], [7.738, 3.23, 24.992], [6.016, 6.598, 23.094], [1.447, 3.605, 17.594], [7.126, 1.14, 23.562], [0.87, 3.266, 20.856], [3.41, 5.207, 24.186], [9.24, 7.266, 14.282], [5.787, 4.846, 19.647], [5.852, 8.288, 18.816], [8.985, 6.323, 16.054], [2.566, 3.284, 24.355], [-0.02, 1.158, 14.893], [8.274, 8.246, 19.458], [6.342, 5.816, 12.254], [4.639, 7.036, 24.468], [1.82, 1.415, 22.763], [0.774, 6.734, 22.923], [4.124, 1.31, 18.773], [7.228, 1.82, 15.663], [5.098, 4.563, 24.972], [6.612, 6.253, 17.388], [2.259, 6.352, 15.043], [3.182, 6.985, 19.928], [10.028, 8.662, 20.28], [5.928, 3.077, 24.052], [3.151, 0.825, 14.196], [5.464, 7.611, 13.11], [2.129, 2.66, 15.735], [2.534, 4.641, 13.874], [0.498, 2.952, 14.427], [8.706, 0.345, 19.795], [8.122, 4.807, 16.907], [0.653, 1.832, 18.348], [4.193, 7.031, 14.95], [6.008, 7.085, 21.134], [7.608, 10.279, 15.103], [7.628, 0.644, 13.072], [3.669, 4.147, 12.199], [6.805, 4.428, 15.406], [6.133, 10.246, 20.906], [3.958, 4.509, 20.331], [6.914, 2.005, 20.647], [0.425, 9.943, 16.553], [1.487, 7.869, 16.287], [6.251, 9.466, 16.676], [3.753, 7.689, 17.533], [3.198, 3.204, 18.424], [6.992, 2.119, 10.889]]}, "run_times": ["melt and quench of 2 cells with the learned potential PET-MAD, 64 runs (167 atoms): 2,121 to 5,614 s each on 4 vCPUs (AMD EPYC, Intel Xeon).", "r²SCAN relaxation, 128 runs (167 atoms): 525 to 2,650 s each on 16 vCPUs (AMD EPYC, Intel Xeon).", "HSE06 single point, 4 runs (167 atoms): 605 to 1,013 s each on 16 vCPUs (AMD EPYC)."]}